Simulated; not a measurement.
{"formula": "PtAs2", "space_group": "Pa-3", "property": "point defect", "of": {"defect": "O on As's site"}, "method": {"name": "DD-RSH-CAM supercell at one k-point, with the atoms held where r²SCAN left them after a search in PBEsol, and corrected for its size", "program": "VASP 6.6.1, with our DFT code for the band gap and the permittivities, our DFT code for the step to the valence-band top, and pydefect 0.10.1 for the correction", "known_error": "Seventeen donors' levels were 0.19 eV from measured ones on average, but the six deeper than 0.1 eV were 0.4 off and the worst 1.7. Any check of this hybrid's levels against measurement, here or in the notes, used r²SCAN's step from the supercell's highest filled level to the valence-band top. None was repeated with the hybrid's own step, which is used here. That step is calculated in our DFT code, and is taken to be the same in VASP."}, "notes": ["Only the nearest neighbours are listed, so longer bonds may be left out."], "caution": "Some of these results are doubtful; see the notes after them.", "values": {"host_band_gap_eV": 0.37, "stable_charges": [1, 0], "further_charges_may_be_stable": true, "transition_levels": [{"charges": "+1/0", "above_valence_band_eV": null, "below_conduction_band_eV": null}]}, "structure": {"cell": {"a": 6.009}, "sites": [["Pt", "4a", 0, 0, 0], ["As", "8c", 0.384, 0.384, 0.384]], "relaxed_in": "r²SCAN", "starting_structure": "a measured one from the Crystallography Open Database"}, "ground_state": {"method": "r²SCAN", "program": "our DFT code", "energy_above_hull_meV_per_atom": 0, "magnetic_order": "none"}, "notes_on_the_results": {"notes": ["Charges from +1 to −3 were calculated, in a supercell of 48 atoms whose images lie 10.4 Å apart. There, at one mean-value k-point, away from Γ, VASP relaxed 18 defect structures with PBEsol, and then, with r²SCAN, the best at each charge that the defect held. A relaxation stops, often at its first step in the second functional, once it is predicted to gain under 4 meV more in the first or 8 meV in the second, and that gain is counted. One that runs out of steps may have up to 50 meV left. The size correction (after Kumagai and Oba) uses a static permittivity of 27.", "VASP then ran DD-RSH-CAM on three of the defect's structures and on the perfect cell, with the atoms held. Those are the states that were stable in r²SCAN or might become so, and the hybrid hasn't tested any other charge. The valence-band top is the perfect cell's highest level, moved by DD-RSH-CAM's own step from its k-point to the true top, and the gap of 0.4 eV is DD-RSH-CAM's by our DFT code. These values leave out spin–orbit coupling, which widens the ground state's gap by 0.02 eV. The step from the perfect cell's highest filled level to the valence-band top is 0.35 eV, by two DD-RSH-CAM runs in our DFT code on r²SCAN's structures: the perfect supercell at its one k-point, and the crystal's own cell on a k-mesh. Having only one k-point shifts that level, usually downwards through the exact exchange, and counting the step from it cancels that error. DD-RSH-CAM's share of exact exchange falls from 100% at short range to 4% at long range, which is the inverse of the crystal's electronic permittivity, and is half way between at 0.4 Å. Where a band edge is made of d levels whose shell isn't full, DD-RSH-CAM's gap can be far too wide: by 1 to 3 eV in the monoxides from MnO to NiO (Liu et al., 2020, J. Phys.: Condens. Matter 32, 015502). In our tests it is 0.7 eV too wide in TiO₂, whose shell is empty, and in LiCoO₂, whose cobalt has no moment, it is 6.5 eV where HSE06 gives 4.2.", "A carrier that is widely spread in r²SCAN isn't shown to be localised in the hybrid. In so small a cell its exchange with itself and the size correction then make its level too deep, so that isn't settled.", "As the Fermi level rises through the gap, the defect's charge goes from +1 to 0. (+1/0) isn't settled, and came out 0.25 eV above the valence-band top and 0.13 eV below the conduction-band bottom. No negative state was found to be stable in the gap (though the crossing (0/−1) lies only 0.07 eV inside the conduction band).", "Counting from the valence-band top, the study from r²SCAN's energies, in HSE06's gap of 0.6 eV, has (+1/0) shallow, under 0.01 eV from the conduction-band bottom by a hydrogen-like model.", "At a charge of +1, it has 1 As at 1.87 Å and 3 Pt at 2.58 Å, where As had 1 As at 2.42 Å and 3 Pt at 2.51 Å, and lies 0.3 Å off the site. At a charge of 0, with one unpaired electron and 36% of the atoms' spin on two Pt, it has 1 As at 1.85 Å and 2 Pt at 2.39 to 2.66 Å, where As had 1 As at 2.42 Å and 3 Pt at 2.51 Å (of which 1 Pt is now 2.74 Å away), and lies 0.4 Å off the site.", "At a charge of −1, DD-RSH-CAM leaves a force of 1.1 eV/Å, net of any in the perfect cell, on an atom of a localised state that misses being stable by 0.07 eV, so that state might gain up to some tenths of an eV by relaxing.", "At a charge of −1 the extra electrons spread widely from each of the search's usual starting structures that settled in PBEsol, whose conduction band lies too low. So four distorted starting structures were relaxed again at a k-point where that band lies 0.11 eV higher. None gave a settled structure with those electrons localised in the gap. A DX centre isn't ruled out.", "The remaining notes are on the crystal's structure and ground state.", "In r²SCAN, a gap as narrow as this crystal's is often half the real one, or less."]}, "run_times": {"this_property": ["Our DFT code, r²SCAN DFPT permittivity and Born charges with their ground state (12 atoms, 5×5×5 k-mesh, further k-points of its own for the field's response): 91 s on 4 vCPUs (Intel Xeon 6975P-C).", "Our DFT code, RPA@r²SCAN dielectric matrix at one q-point with its ground state (12 atoms, 4 k-points, 905 empty bands, 150 eV screening cutoff): 16 s on 16 vCPUs (AMD EPYC).", "Our DFT code, DD-RSH-CAM single point (12 atoms, 5×5×5 k-mesh): 61 s on 16 vCPUs (AMD EPYC).", "Our DFT code, DD-RSH-CAM's screened stand-in single point with band energies (12 atoms, 5×5×5 k-mesh, bands at 3 k-points): 2.3 min on 16 vCPUs (AMD EPYC).", "Our DFT code, r²SCAN single point (12 atoms, 54 k-points): 7 s on 4 vCPUs (AMD EPYC).", "Our DFT code, HSE06 single point with band energies (12 atoms, 5×5×5 k-mesh, bands at 3 k-points): 2.0 min on 16 vCPUs (AMD EPYC).", "Our DFT code, r²SCAN single point with band energies (12 atoms, 5×5×5 k-mesh, bands at 4 k-points): 7 s on 4 vCPUs (AMD EPYC).", "Our DFT code, r²SCAN DFPT Γ-point phonons, permittivity and Born charges with their ground state (12 atoms, 5×5×5 k-mesh, further k-points of its own for the field's response): 61 s on 16 vCPUs (Intel Xeon).", "pydefect, finite-size charge corrections, 19 runs: 2 to 3 s each on 4 vCPUs (AMD EPYC), summing to 39 s.", "Our DFT code, DD-RSH-CAM single point of the perfect supercell for the step to the valence-band top (48 atoms, 1 k-point): 38 s on 16 vCPUs (Intel Xeon).", "Our DFT code, DD-RSH-CAM single point with band edges for the step to the valence-band top (12 atoms, 64 k-points): 59 s on 16 vCPUs (Intel Xeon).", "Its runs, timed or not, include those on the perfect crystal, and the semilocal search for the defect's structures."]}}